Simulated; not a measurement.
{"formula": "Mn2Ga2S5", "space_group": "P-3m1", "property": "refractive index and optical absorption", "method": {"name": "r²SCAN+rVV10 by independent particles, moved to HSE06's gap, without excitons, local fields, phonons or spin–orbit coupling", "program": "dft", "known_error": "We have no test on magnets, and in our tests on 54 other crystals with direct gaps over 1.2 eV, it missed the refractive index measured below the gap by 3% on average."}, "notes": ["In a magnet one shift for all transitions is crude, and those within an ion's own shell, which colour many such crystals, are missing. Its magnetic order, with its orbitals, has less symmetry than the given structure, and so adds to any difference between polarisations. Domains, or warmth, would average that part out. Local fields would lower the index and the absorption most for light polarised perpendicular to its layers. In our tests on four layered semiconductors, that index less the one within the layers was 0.2 to 0.6 too high, so a large birefringence may be half the real one, and a small one many times too small or of the wrong sign.", "The onsets share the error of HSE06's gap. In our tests on eight chalcogenides of divalent manganese, HSE06 missed the measured gap by 0.3 eV on average, and was about 1 eV too narrow in the one oxide.", "The remaining notes are on the crystal's structure and ground state.", "Without a U, the gap in r²SCAN+rVV10 of a compound with moments on an open d shell can be several times too narrow.", "r²SCAN+rVV10 can choose the wrong magnetic order, or give one to a crystal that really has none."], "caution": "Some of these results are doubtful; see the notes after them.", "values": {"refractive_index_at_long_wavelengths": 2.53, "electronic_permittivity": 6.41, "refractive_index_at_589_nm": 2.75, "refractive_index_at_589_nm_by_polarisation": {"across c": 2.68, "along c": 2.88}, "birefringence_at_long_wavelengths": 0.131, "birefringence_at_589_nm": 0.227, "abbe_number": null, "onset_of_direct_absorption_at_1_per_μm_eV": 2.23, "onset_above_band_gap_eV": 0.69, "onset_of_direct_absorption_at_10_per_μm_eV": 3.14, "direct_absorption_at_589_nm_per_μm": 0.24, "efficiency_of_an_ideal_solar_cell_0.5_μm_thick_by_direct_absorption_percent": 11.9}, "structure": {"cell": {"a": 3.671, "c": 15.216}, "sites": [["Mn", "2d", "1/3", "2/3", 0.0985], ["Ga", "2d", "1/3", "2/3", 0.6698], ["S", "1a", 0, 0, 0], ["S", "2d", "1/3", "2/3", 0.3958], ["S", "2d", "1/3", "2/3", 0.8136]], "relaxed_in": "r²SCAN+rVV10", "starting_structure": "a calculated one from the Materials Project"}, "ground_state": {"method": "r²SCAN+rVV10", "program": "dft", "energy_above_hull_meV_per_atom": 14, "magnetic_order": "antiferromagnetic"}, "notes_on_the_results": {"notes": ["Every transition is moved up by 0.77 eV, which makes the least direct gap 1.79 eV, as in HSE06. The band gap in HSE06 is 1.54 eV, and without phonons nothing is absorbed between the two.", "The transition across r²SCAN+rVV10's least direct gap is forbidden or nearly so: its Kane energy 2|p|²/m is under 0.01 eV. The first transition at that point whose mean Kane energy is 1 eV or more lies 1.64 eV higher.", "Direct absorption that is under 1 per μm, but can still matter in a thick piece, begins at the least direct gap of 1.79 eV.", "Some polarisation reaches 1 per μm at 2.14 eV, and at 2.48 eV all of them do, a spread of 0.34 eV. By axis, it is first reached at 2.18 eV across c and 2.22 eV along c.", "Up to 9 eV, the mean ε₂, smoothed, has a peak of 12 at 6.4 eV.", "Light of 589 nm lies above the direct gap, so the index there is the real part of a complex one, which we haven't tested and which can change fast with the wavelength. The mean index rises by 0.1874 from 656 to 486 nm, for an Abbe number of 9.4, which doesn't count, since the crystal absorbs at or near those wavelengths.", "Sunlight (AM1.5G) offers 27.8 mA/cm² above the band gap of 1.54 eV, of which a film 500 nm thick on a mirror, with no reflection at its front, absorbs 10.7. With only the radiative loss of a perfect absorber with that gap, a film's efficiency would be 11.9%.", "The order of its spins splits polarisations that the given structure makes alike, so the spread of the onsets is unsure, and the birefringence may owe something to that order.", "The remaining notes are on the crystal's structure and ground state.", "In its magnetic order, a distortion shifts atoms by up to 0.03 Å, which is averaged out in the structure that is given."]}, "run_times": {"this_property": ["HSE06 single point with band energies (18 atoms, 36 k-points, bands at 1 k-point, spin-polarised): 3.4 min on 16 vCPUs (AMD EPYC).", "r²SCAN+rVV10 single point with independent-particle optics, 2 runs (18 atoms, 100 k-points, spin-polarised): 33 s (1 k-point for the optics, 46 empty bands) and 11 min (89 empty bands) on 16 vCPUs (AMD EPYC).", "Together these used 4.1 vCPU-hours."]}}